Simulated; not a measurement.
{"formula": "UMn2Ge2", "space_group": "I4/mmm", "property": "magnetic ground state among collinear orders", "method": {"name": "r²SCAN", "program": "dft", "known_error": "On compounds of Ce, Yb and the actinides in our tests, it told rightly whether a magnet has a net moment or is an antiferromagnet in 29 of 41, and gave moments to 30 of 43 that have no magnetic order."}, "notes": ["The moments are spins alone, and a site's is that within a sphere whose radius is about 0.4 of its atom's shortest bond.", "The values with spin–orbit coupling rest on a further run, with no atom moved and the spins started along c. All the others leave it out.", "A partly filled 5f shell has several states in r²SCAN, and a calculation can end in one that is up to 0.1 eV per atom above the lowest, with another gap and another ranking of the magnetic orders. In our tests, r²SCAN's volumes for metals with moments on uranium ran from 4% too small to 7% too large.", "The moments on uranium are the spins alone, without the orbital moment, which opposes the spin and is usually as large or larger. The real moments on uranium, and their order, may be quite different, and in many such metals they vanish.", "The fillings of the 5f orbitals in these states weren't compared, so some of the difference between them may not be a coupling of the spins.", "DFT can miss strong correlation in the 5f bands of uranium, so the real states at the Fermi level may be quite different.", "r²SCAN can give a metal moments that are too large, or that the real one lacks, and can choose the wrong order.", "r²SCAN's large moments on Mn made several metals' volumes over 5% too large in our tests."], "caution": "Some of these results are doubtful; see the notes after them.", "values": {"magnetic_order": "antiferromagnetic", "kind_of_order_is_decided_in_this_method": true, "net_moment_μB_per_formula_unit": 0.0, "site_moments_μB": {"U": [2.56, -2.56], "Mn": [3.54, -3.54]}, "with_spin_orbit": {"sizes_of_spin_moments_μB": {"U": 2.37, "Mn": 3.53}}, "without_it_on_the_same_k_points": {"sizes_of_spin_moments_μB": {"U": 2.56, "Mn": 3.54}}, "list_of_orders": [{"order": "the ground state's order (spins opposed in all of the Mn–Mn pairs at 2.88 Å, half of the Mn–U pairs at 3.48 Å and none of the Mn–Mn pairs at 5.66 Å)", "energy_meV_per_magnetic_atom": -86}, {"order": "spins opposed in half of the Mn–Mn pairs at 2.88 Å, 3/4 of the Mn–U pairs at 3.48 Å and half of the Mn–Mn pairs at 5.66 Å", "energy_meV_per_magnetic_atom": -60}, {"order": "spins opposed in all of the Mn–Mn pairs at 2.88 Å, half of the Mn–U pairs at 3.48 Å and all of the Mn–Mn pairs at 5.66 Å", "energy_meV_per_magnetic_atom": -39}, {"order": "Mn opposed to U (spins opposed in none of the Mn–Mn pairs at 2.88 Å, all of the Mn–U pairs at 3.48 Å and none of the Mn–Mn pairs at 5.66 Å)", "energy_meV_per_magnetic_atom": -2.6}, {"order": "parallel spins", "energy_meV_per_magnetic_atom": 0}]}, "measured": ["The measured net moment is about 6 μB per formula unit, at a low temperature, by pulsed-field magnetisation, on a single crystal (Parker et al., Physical Review B, 2015). In U the orbital moment opposes the spin and is often the larger, so the measured moment can't be compared with a calculated spin, and any nearness of the two is chance.", "A measured moment includes the orbital part, which a calculation without spin–orbit coupling leaves out.", "Measured: net moment 1.2 μB/atom (roughly, at a low temperature, by pulsed-field magnetisation, on a single crystal).", "Measured: saturation moment per atom 1.23 μB (single crystal, pulsed-field magnetisation along the easy c axis)."], "structure": {"cell": {"a": 4.073, "c": 11.005}, "sites": [["U", "2a", 0, 0, 0], ["Mn", "4d", 0, 0.5, 0.25], ["Ge", "4e", 0, 0, 0.3841]], "relaxed_in": "r²SCAN", "starting_structure": "a measured one from the Crystallography Open Database"}, "ground_state": {"method": "r²SCAN", "program": "dft", "energy_above_hull_meV_per_atom": 0}, "notes_on_the_results": {"notes": ["By their coarse meshes of k-points, the list's energies can be several meV off.", "Its volume ends 7% larger than in the measured structure from which it began, which is beyond the usual error.", "Spins are opposed in all of the Mn–Mn pairs at 2.88 Å and in half of the Mn–U pairs at 3.42 Å. The spins form alternating (100) layers, 2.0 Å apart.", "This is the lowest state found from nine collinear starts. The list's distances and energies, per U or Mn atom, are from rougher runs with fewer k-points, on the structure relaxed from parallel spins. With the two compared states relaxed and with the full k-points, this state lies 106 meV per U or Mn atom below parallel spins. The list leaves out further states, from −27 up.", "In its magnetic order, a distortion strains the crystal by up to 2.0% and shifts atoms by up to 0.06 Å, which is averaged out in the structure that is given."]}}